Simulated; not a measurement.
{"formula": "MgCd3O4", "space_group": "Cmmm", "property": "lattice thermal conductivity", "of": {"temperature_K": 600}, "method": {"name": "the phonons' Boltzmann equation with three-phonon, four-phonon and isotope scattering, and wave-like tunnelling between branches, on forces from r²SCAN", "program": "The DFT code, phono3py 4.13 and FourPhonon 1.3, with our own scripts for the force constants", "known_error": "In our tests near 300 K, some in PBEsol, crystals that were too anharmonic for this method or had imaginary modes came out at 0.3 to 4 times the measured value."}, "notes": ["Mg and Cd are ordered here on sites with like surroundings, over which a real sample may mix them at random. The conductivity is the ordered model's. Scattering by disorder is left out, so the disordered alloy's may be several times lower, above all where it mixes unlike masses.", "An element's sites are numbered in the order in which the structure lists them.", "Wavevectors q are in the reciprocal axes of the conventional cell.", "The remaining notes are on the crystal's structure and ground state.", "The gap of an oxide of Zn, Cd, In or tetravalent Sn in r²SCAN is often half the real one."], "caution": "Some of these results are doubtful; see the notes after them.", "structure": {"cell": {"a": 6.524, "b": 9.219, "c": 3.245}, "sites": [["Mg", "2a", 0, 0, 0], ["Cd", "2b", 0.5, 0, 0], ["Cd", "4f", 0.25, 0.25, 0.5], ["O", "4h", 0.2318, 0, 0.5], ["O", "4i", 0, 0.237, 0]], "relaxed_in": "r²SCAN", "starting_structure": "a guess, made by putting other elements into another crystal's structure, and relaxing or resizing it with learned potentials"}, "values": {"conductivity_W_per_m_K": null}, "ground_state": {"method": "r²SCAN", "program": "dft", "energy_above_hull_meV_per_atom": 61, "magnetic_order": "none"}, "notes_on_the_results": {"notes": ["The conductivity isn't settled, since at 600 K the calculated widths of its phonons are on average 13.4% of their frequencies, and we trust this perturbation theory only up to 8%. The fitted force constants give no imaginary phonon.", "The solution itself came to 2.63 W/(m K), as a mean over directions. That and the figures below may be far off, and count as no values. In our tests, crystals that were too anharmonic mostly came out at 0.4 to 0.9 times their measured conductivities, but CuI at 4 times. The force constants were fitted to the forces in 140 randomly displaced supercells, with Born charges found by perturbation theory with r²SCAN.", "By direction, the solution came to 2.54 W/(m K) along a, 2.52 along b and 2.82 along c.", "The heat capacity is 3.27 MJ/(m³ K). In displacements as large as classical thermal motion's, the cubic forces are 27% of the harmonic ones. The strongest bonds set that figure, which says little of a loosely held atom. Over all the modes, most of which carry little heat, the phonons' widths are on average 13.4% of their frequencies. Four-phonon collisions make 20% of the scattering of those that carry the heat.", "Half of the heat is carried by phonons below 52 cm⁻¹, and nine tenths below 164, in a spectrum that reaches 532. Half is carried by free paths of over 17 nm, in modes that hold 0.30% of the heat capacity. Half is carried by phonons that are faster than 2.8 km/s, and half by those that live longer than 6.2 ps. These medians follow whichever modes still carry the heat, so more scattering can raise them.", "By frequency, in steps of 50 cm⁻¹ from zero, the shares of the heat are 49, 28, 11, 4, 1, 1 and 2%, with 3% above 350. By branch, counted from the lowest at each wavevector, the first 6 carry 17, 44, 18, 2, 2 and 2%, and the other 18 together 16%.", "These are the 8 modes with the largest shares of the heat on this mesh of 1,190 wavevectors, each with its number of equivalent wavevectors, its frequency, speed and lifetime, and their joint share: branch 2 at q = (0, 0, 1/17), ×2, 18 cm⁻¹, 3.0 km/s, 180 ps, 8.5%; branch 2 at q = (0, 1/5, 0), ×2, 22 cm⁻¹, 2.9 km/s, 82 ps, 4.8%; branch 1 at q = (0, 1/5, 0), ×2, 21 cm⁻¹, 2.9 km/s, 84 ps, 4.7%; branch 2 at q = (1/7, 0, 0), ×2, 22 cm⁻¹, 3.0 km/s, 74 ps, 4.5%; branch 2 at q = (1/7, 0, 1/17), ×4, 28 cm⁻¹, 2.8 km/s, 50 ps, 4.4%; branch 3 at q = (1/7, 1/5, 0), ×4, 58 cm⁻¹, 5.4 km/s, 7.2 ps, 2.4%; branch 2 at q = (1/7, 1/5, 1/17), ×8, 35 cm⁻¹, 2.8 km/s, 14 ps, 2.2%; branch 3 at q = (0, 1/5, 1/17), ×4, 53 cm⁻¹, 5.3 km/s, 6.5 ps, 2.0%. The modes nearest Γ also stand for the longer waves that the mesh misses, so their shares, and those of the lowest frequencies, depend on the mesh. The four-phonon rates are sampled at random, so the lifetime and share of a mode that is scattered mostly that way can be far off.", "It would be 23% higher without four-phonon scattering, the same with one isotope of each element, and the same by relaxation times, which treat every collision as resisting the flow. Tunnelling between modes gives 21% of it, or 0.55 W/(m K), which is left out of the shares of the heat above. Our own correction for the longest sound waves, which phono3py's mesh samples poorly, gives 13% of the conductivity. In grains of 100 nm, whose walls scatter every phonon, it is 1.97 W/(m K), or 75% as much. Of the heat in those grains, tunnelling aside, half is carried below 69 cm⁻¹ and nine tenths below 239, and the lowest three branches carry 70%. With the bulk crystal's tunnelling, the conductivity within such a grain is 1.98 W/(m K) along a, 1.86 along b and 2.06 along c. Tunnelling isn't calculated again for the mean values without four-phonon scattering, with one isotope of each element and in grains, but is held at 0.55 W/(m K).", "By the fitted force constants, the lowest optical mode at Γ is 98 cm⁻¹, moving the atoms mostly along c, with 96% of its kinetic energy on Cd (68% on Cd1 and 27% on Cd2); and the lowest mode of the waves that double the cell, at q = (1/2, 1/2, 0), is 74 cm⁻¹, moving the atoms mostly along c, with 94% of its kinetic energy on Cd (75% on Cd1 and 19% on Cd2).", "At 600 K its phonons are strongly damped. Heat then also shifts their frequencies, which is left out, and can change the value by a third or more.", "A separate calculation of its harmonic spectrum, by frozen waves, found no imaginary mode at its own wavevectors.", "The remaining notes are on the crystal's structure and ground state.", "Learned potentials relaxed some other structures of this formula and put them higher, and DFT didn't calculate them, so one may still be lower."]}, "run_times": {"this_property": ["Drawing of randomly displaced supercells: 2 s on 4 vCPUs (AMD EPYC).", "r²SCAN single point, 124 runs: from 9 s (24 atoms, 18 k-points) to 44 s (40 atoms, 12 k-points) on 4 vCPUs (AMD EPYC), summing to 53 min.", "r²SCAN single point, 20 runs: from 9 s (40 atoms, 15 k-points) to 31 s (40 atoms, 36 k-points) on 16 vCPUs (AMD EPYC), summing to 5.2 min.", "r²SCAN DFPT permittivity and Born charges with their ground state (8 atoms, 384 k-points, further k-points of its own for the field's response): 44 s on 16 vCPUs (AMD EPYC).", "phono3py and FourPhonon, phonon Boltzmann transport with three-phonon scattering and randomly sampled four-phonon processes, after a fit of force constants to given forces (8 atoms, 1,190 three-phonon q-points): 3.4 min on 16 vCPUs (AMD EPYC).", "Together these used 6.0 vCPU-hours."]}}